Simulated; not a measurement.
{"formula": "CsCaPS4", "space_group": "P2_1/m", "property": "effective masses", "method": {"name": "r²SCAN+rVV10 without spin–orbit coupling or phonons, as the bare bands' conductivity masses, averaged over each edge's carriers at 300 K", "program": "The DFT code and BoltzTraP2 26.3.1", "known_error": "In our tests against HSE06 with spin–orbit coupling, r²SCAN's mean masses were 8% off for the electrons of 12 semiconductors and 13% off for the holes of nine, which were mostly too light."}, "notes": ["A carrier's mass is the harmonic mean over directions.", "The distance to the next band is the least at one k-point, among the states within 0.1 eV of the edge.", "Values are capped at 50 mₑ. A heavier mass is only rough, and the interpolation's noise can make it far too light.", "Coordinates of k are in the reciprocal axes of the conventional cell.", "The remaining notes are on the crystal's structure and ground state.", "The gap in r²SCAN+rVV10 is typically 20 to 30% too narrow, by our tests."], "values": {"electron_mass_mₑ": 0.82, "electron_masses_by_direction_mₑ": {"along b": 0.52, "at 16° from the normal to the ab plane": 0.95, "at 16° from a": 1.5}, "electron_density_of_states_mass_mₑ": 0.84, "effective_density_of_conduction_states_at_300_K_per_cm3": 1.9e+19, "conduction_bottom_at": "zone-boundary point k = (0.5, 0, 0)", "distance_to_the_next_conduction_band_eV": 0.19, "hole_mass_mₑ": 1.7, "hole_masses_by_direction_mₑ": {"along b": 0.69, "at 2° from a": 3.8, "at 2° from the normal to the ab plane": "over 50"}, "hole_density_of_states_mass_mₑ": 4.6, "effective_density_of_valence_states_at_300_K_per_cm3": 2.5e+20, "valence_top_at": "near k = (0.25, 0, −0.36)", "distance_to_the_next_valence_band_eV": 0.12}, "structure": {"cell": {"a": 6.349, "b": 6.716, "c": 9.302, "beta": 109.45}, "sites": [["Cs", "2e", 0.216, 0.25, 0.4295], ["Ca", "2e", 0.2693, 0.25, 0.9574], ["P", "2e", 0.6962, 0.25, 0.8273], ["S", "2e", 0.8898, 0.25, 0.0515], ["S", "2e", 0.8859, 0.25, 0.6887], ["S", "4f", 0.5097, 0.506, 0.2117]], "relaxed_in": "r²SCAN+rVV10", "starting_structure": "a calculated one from the Alexandria database"}, "ground_state": {"method": "r²SCAN+rVV10", "program": "dft", "energy_above_hull_meV_per_atom": 0, "magnetic_order": "none"}, "notes_on_the_results": {"notes": ["Holes, whose edge lies at a point near k = (0.25, 0, −0.36): 0.69 mₑ along b, 3.82 at 2° from a and 58 at 2° from the normal to the ab plane, with a harmonic mean of 1.73. Their density-of-states mass, with all bands and valleys, is 4.59 mₑ. At the edge's own wavevector, the next band lies 0.27 eV lower. Among the states within 0.1 eV of the edge, that vertical distance falls to about 0.12 eV."]}, "run_times": {"this_property": ["r²SCAN+rVV10 single point with band energies, 5 runs (14 atoms, 24 k-points): from 7 s (bands at 48 k-points) to 67 s (bands at 320 k-points) on 16 vCPUs, summing to 1.8 min.", "r²SCAN+rVV10 single point with band energies (14 atoms, 24 k-points, bands at 1 k-point): 7 s on 4 vCPUs (Intel Xeon).", "BoltzTraP2, band interpolation and Boltzmann transport (14 atoms, 7 bands, 473 irreducible k-points): 5 s on 4 vCPUs (Intel Xeon).", "Together these used 29 vCPU-minutes."]}}